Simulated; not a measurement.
{"formula": "Zr2Ni2InBi", "space_group": "I-42d", "property": "Seebeck coefficient against doping and temperature", "of": {"carriers": "electrons"}, "method": {"name": "Boltzmann equation at a constant relaxation time, on r²SCAN's bands with spin–orbit coupling", "program": "The DFT code and BoltzTraP2 26.3.1", "known_error": "In our tests on 18 doped crystals with gaps under 1 eV in r²SCAN, it missed 76 measured coefficients by 24 μV/K in the median, and nine in ten by under 100."}, "notes": ["BoltzTraP2 interpolated the bands from 209 k-points that symmetry leaves distinct, and misses further points near the edges by about 2 meV.", "The undoped values hang on the gap, and the coefficient above all on the assumption that electrons and holes have the same relaxation time. At 300 K they hold only for a perfect crystal, since a real one's defects can outnumber so few carriers. At 300 K the coefficient can be tens of μV/K off, since the sums count no state over 18 kT from the Fermi level.", "Each mass is that of one parabolic band with as many electrons and the same conductivity or Seebeck coefficient. Those are of the electrons alone, and count the undoped crystal's own among them.", "The values without an axis are for grains of all orientations side by side.", "While one sign of carrier conducts, the coefficient depends on how the relaxation time changes with energy, and not on its length. The second set of values has scattering in proportion to the density of states, which in doped crystals missed measurements by more, nearly always falling short, and sometimes had the wrong sign.", "The highest power factor is sought among the dopings of 10¹⁷ to 10²¹ per cm³ that give the coefficient the carriers' own sign, and leave the Fermi level within 0.5 eV of the gap.", "Doping only moves the Fermi level in the static crystal's bands, which is crude at 10²¹ per cm³. Phonon drag and polarons are left out, and whether the crystal can be so doped or so heated isn't calculated.", "The remaining notes are on the crystal's structure and ground state.", "Without spin–orbit coupling, the gap in r²SCAN of a compound of Pb, Bi or Po can be far wider than the real one, as it is in PbTe and Bi₂Te₃."], "caution": "Some of these results are doubtful; see the notes after them.", "structure": {"cell": {"a": 6.171, "c": 12.371}, "sites": [["Zr", "8c", 0, 0, 0.2443], ["Ni", "8d", 0.2502, 0.25, 0.125], ["In", "4a", 0, 0, 0], ["Bi", "4b", 0, 0, 0.5]], "relaxed_in": "r²SCAN", "starting_structure": "a calculated one from the Open Quantum Materials Database"}, "values": {"net_doping_per_cm3": [1e+18, 1e+19, 1e+20, 1e+21], "seebeck_coefficient_microvolt_per_K": {"300 K": [-577, -379, -188, -46], "600 K": [-308, -441, -262, -94], "900 K": [-170, -242, -297, -131]}, "seebeck_coefficient_with_scattering_by_density_of_states_microvolt_per_K": {"300 K": [-531, -335, -153, -25], "600 K": [-420, -408, -222, -59], "900 K": [-286, -310, -259, -89]}, "seebeck_coefficient_by_axis_microvolt_per_K": {"a": {"300 K": [-574, -377, -188, -51], "600 K": [-285, -442, -266, -99], "900 K": [-148, -226, -301, -135]}, "c": {"300 K": [-581, -382, -188, -36], "600 K": [-355, -438, -255, -83], "900 K": [-221, -276, -290, -121]}}, "conductivity_over_relaxation_time_1e18_per_ohm_m_s": {"300 K": [0.04, 0.4, 4.1, 36], "600 K": [0.11, 0.41, 3.9, 35], "900 K": [0.92, 1.0, 3.8, 34]}, "conductivity_over_relaxation_time_by_axis_1e18_per_ohm_m_s": {"a": {"300 K": [0.039, 0.39, 3.9, 37], "600 K": [0.11, 0.4, 3.8, 36], "900 K": [0.94, 1.1, 3.8, 35]}, "c": {"300 K": [0.043, 0.43, 4.4, 36], "600 K": [0.11, 0.43, 4.1, 34], "900 K": [0.86, 1.0, 3.8, 32]}}, "undoped_seebeck_coefficient_microvolt_per_K": {"300 K": -269, "600 K": -174, "900 K": -161}, "undoped_seebeck_coefficient_with_scattering_by_density_of_states_microvolt_per_K": {"300 K": -586, "600 K": -356, "900 K": -282}, "undoped_seebeck_coefficient_by_axis_microvolt_per_K": {"a": {"300 K": -230, "600 K": -141, "900 K": -137}, "c": {"300 K": -346, "600 K": -241, "900 K": -213}}, "undoped_conductivity_over_relaxation_time_1e18_per_ohm_m_s": {"300 K": 0.00019, "600 K": 0.092, "900 K": 0.91}, "undoped_conductivity_over_relaxation_time_by_axis_1e18_per_ohm_m_s": {"a": {"300 K": 0.00019, "600 K": 0.093, "900 K": 0.94}, "c": {"300 K": 0.00019, "600 K": 0.09, "900 K": 0.85}}, "undoped_carriers_of_each_sign_per_cm3": {"300 K": 2900000000000000.0, "600 K": 1.6e+18, "900 K": 1.7e+19}, "fermi_level_above_the_conduction_band_bottom_eV": {"300 K": [-0.11, -0.05, 0.03, 0.19], "600 K": [-0.23, -0.15, -0.02, 0.18], "900 K": [-0.23, -0.21, -0.08, 0.16]}, "conductivity_mass_in_electron_masses": {"300 K": [0.7, 0.7, 0.69, 0.78], "600 K": [0.72, 0.72, 0.72, 0.8], "900 K": [0.76, 0.76, 0.77, 0.84]}, "seebeck_mass_in_electron_masses": {"300 K": [1.9, 1.9, 1.9, 1.6], "600 K": [1.8, 1.8, 1.7, 1.7], "900 K": [1.7, 1.7, 1.7, 1.7]}, "highest_power_factor_over_relaxation_time_1e10_W_per_m_K2_s": {"300 K": 15, "600 K": 35, "900 K": 58}, "doping_at_that_power_factor_per_cm3": {"300 K": 2e+20, "600 K": 4e+20, "900 K": 7e+20}, "seebeck_coefficient_at_that_power_factor_microvolt_per_K": {"300 K": -144, "600 K": -153, "900 K": -152}, "gap_of_these_bands_eV": 0.53}, "ground_state": {"method": "r²SCAN", "program": "dft", "energy_above_hull_meV_per_atom": 0, "magnetic_order": "none"}, "notes_on_the_results": {"notes": ["The undoped crystal's own electrons and holes change the coefficient by 10 μV/K or more up to 10¹⁹ per cm³ at 600 K and up to 10²⁰ at 900 K, and the second set's often at heavier doping and lower temperature too. Those values hang on the gap, and on giving electrons and holes the same relaxation time. HSE06 gives these bands a gap of 0.50 eV.", "The bands have a gap of 0.53 eV, against a gap of 0.54 eV without spin–orbit coupling.", "Within 0.3 eV of their bottom, the conduction bands have minima at Γ (one valley), at the zone-boundary point k = (0, 0, 1) (one valley, shared by 2 bands, 0.01 eV higher) and at a point near k = (0, 0, 0.72) (2 valleys, 0.23 eV higher). Here k is in the reciprocal axes of the conventional cell. Valleys with a barrier of under 15 meV between them count as one."]}, "run_times": {"this_property": ["r²SCAN+SOC single point with band energies, 3 runs (12 atoms, 75 k-points): from 36 s (bands at 22 k-points) to 2.5 min (bands at 129 k-points) on 16 vCPUs (Intel Xeon), summing to 4.5 min.", "BoltzTraP2, band interpolation and Boltzmann transport (12 atoms, 24 bands, 209 irreducible k-points): 4 s on 4 vCPUs (AMD EPYC).", "BoltzTraP2, band interpolation and search for valleys (12 atoms, 24 bands, 209 irreducible k-points): 2 s on 4 vCPUs (AMD EPYC).", "Together these used 73 vCPU-minutes."]}}